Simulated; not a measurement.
{"formula": "FrNp3O9", "space_group": "P-1", "property": "altermagnetism and spin splitting", "method": {"name": "r²SCAN+U (U = 1 eV on Np)", "program": "dft", "known_error": "Its classing of a given order agreed with a second analysis for all 137 antiferromagnets in our tests, so it is as sure as the calculated order and structure."}, "notes": ["The values leave out spin–orbit coupling.", "The remaining notes are on the crystal's structure and ground state.", "Nearly all the compounds of Fr from which the hull is built are copies of like elements' compounds, so a missing competing phase is likelier than usual.", "The moments on neptunium are the spins alone, without the orbital moment, which opposes the spin and is usually as large or larger. The real moments on neptunium, and their order, may be quite different, or they may vanish.", "With spin–orbit coupling a gap in r²SCAN+U is usually too narrow, so it needn't be nearer the real one than the gap without.", "r²SCAN+U can choose the wrong magnetic order, or give one to a crystal that really has none.", "With a U, an order of the f orbitals can distort a crystal far more than it really does."], "structure": {"cell": {"a": 4.152, "b": 7.98, "c": 8.032, "alpha": 60.75, "beta": 89.83, "gamma": 89.68}, "sites": [["Fr", "1a", 0, 0, 0], ["Np", "1e", 0.5, 0.5, 0], ["Np", "1f", 0.5, 0, 0.5], ["Np", "1h", 0.5, 0.5, 0.5], ["O", "1b", 0, 0, 0.5], ["O", "1c", 0, 0.5, 0], ["O", "1g", 0, 0.5, 0.5], ["O", "2i", 0.4946, 0.212, 0.5891], ["O", "2i", 0.4987, 0.5943, 0.1774], ["O", "2i", 0.4997, 0.1956, 0.2279]], "relaxed_in": "r²SCAN+U (U = 1 eV on Np)", "starting_structure": "a guess, made by putting other elements into another crystal's structure, with its cell estimated from like compounds, by learned potentials and a fit to DFT's volumes"}, "values": {"is_altermagnet": false, "largest_spin_moment_within_a_sphere_μB": 1.8}, "ground_state": {"method": "r²SCAN+U", "program": "dft", "energy_above_hull_meV_per_atom": 0, "magnetic_order": "antiferromagnetic"}, "notes_on_the_results": {"notes": ["In the calculated order, spins are opposed in all of the Np2–Np3 pairs at 3.99 Å and in none of the Np1–Np3 pairs at 4.02 Å. An element's sites are numbered as they come in the structure. The real crystal's pattern can be another.", "It isn't an altermagnet, since a translation takes one spin's atoms to the other's, which makes the two spins' bands the same at every k-point. None of the orders that were searched is one.", "The remaining notes are on the crystal's structure and ground state.", "The crystal's structure is within 0.1 Å of space group P2/m.", "The crystal's relaxation began in space group P6/mmm with 13 atoms in the primitive cell, and didn't keep that symmetry."]}}